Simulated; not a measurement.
{"formula": "Ba3MgSi2O8", "space_group": "P-3", "property": "surface energy and band edges", "of": {"face": "(1 0 -1 0)", "termination": "2 O, with O at 1.12 Å, Ba3MgSi2O2 at 1.32 Å, O at 1.56 Å, 2 O at 2.66 Å, 2 O at 2.82 Å and O at 3.70 Å beneath it as cut"}, "method": {"name": "r²SCAN on a slab", "program": "dft"}, "notes": ["The cut parts a slightly buckled plane of atoms, and a face that ends in the whole plane can have very different values.", "The cut breaks 19.8 Ba–O (2.80 to 3.03 Å) and 5.6 Mg–O (2.11 to 2.17 Å) bonds per nm², for the two new faces together.", "The slab is bare and stoichiometric. A learned potential (PET-OMat) chose its cut and starting positions, from which r²SCAN relaxed it, with its middle held.", "The remaining notes are on the crystal's structure and ground state.", "The gap in r²SCAN is typically 20 to 30% too narrow, by our tests."], "caution": "Some of these results are doubtful; see the notes after them.", "values": {"surface_energy_J_per_m2": null, "ionisation_energy_eV": null, "electron_affinity_eV": null}, "structure": {"cell": {"a": 9.727, "c": 7.284}, "sites": [["Ba", "1a", 0, 0, 0], ["Ba", "2d", "1/3", "2/3", 0.0085], ["Ba", "6g", 0.0021, 0.3341, 0.6811], ["Mg", "1b", 0, 0, 0.5], ["Mg", "2d", "1/3", "2/3", 0.5178], ["Si", "6g", 0.0093, 0.3379, 0.2427], ["O", "6g", 0.0013, 0.8254, 0.6756], ["O", "6g", 0.0514, 0.3572, 0.0275], ["O", "6g", 0.1562, 0.6656, 0.701], ["O", "6g", 0.1558, 0.4903, 0.3513]], "relaxed_in": "r²SCAN", "starting_structure": "a calculated one from the Materials Project", "slab": {"atoms": 126, "thickness_A": 25.3, "surface_cell": {"a": 7.28, "b": 9.73, "gamma": 90.0}}}, "ground_state": {"method": "r²SCAN", "program": "dft", "energy_above_hull_meV_per_atom": 3, "magnetic_order": "none"}, "notes_on_the_results": {"notes": ["Those differ slightly, which adds to the error of any difference between the runs, and can by itself fail a check.", "More than 3.5 Å below the face, neighbouring atoms move 0.5 Å against each other as the slab relaxes, so it may no longer be a piece of this crystal. So its figures are unreliable, and none is given as a value."], "on_the_method": {"known_error": "None applies, since it gives no value."}}, "run_times": {"this_property": ["The learned potential PET-OMat, first guess at the structure, which DFT may not use (42 atoms): 12 s on 4 vCPUs (Intel Xeon).", "The learned potential PET-OMat, screening and relaxations of candidate slabs, 6 runs: from 2.3 min (at most 128 atoms, 1 face) to 12 min (at most 200 atoms, 4 faces) on 16 vCPUs (AMD EPYC), summing to 34 min.", "r²SCAN relaxation in a fixed cell, 2 runs (6 k-points, cell with vacuum): 36 s (84 atoms, 6 steps) and 71 s (126 atoms, 7 steps) on 16 vCPUs (Intel Xeon).", "r²SCAN single point, 16 runs: from 13 s (42 atoms, 3×3×3 k-mesh) to 16 min (126 atoms, 30 k-points, cell with vacuum) on 16 vCPUs (Intel Xeon), summing to 57 min.", "r²SCAN single point (42 atoms, 24 k-points): 44 s on 4 vCPUs (Intel Xeon).", "r²SCAN single point with band energies (126 atoms, 9 k-points, bands at 17 k-points, cell with vacuum): 4.0 min on 16 vCPUs (Intel Xeon).", "r²SCAN single point with band energies, 2 runs (42 atoms, bands at 1 k-point): 25 s (9 k-points) and 28 s (12 k-points) on 4 vCPUs (Intel Xeon).", "r²SCAN single point (210 atoms, 4 k-points, cell with vacuum): 31 min on 16 vCPUs (Intel Xeon).", "r²SCAN single point (210 atoms, 25 k-points, cell with vacuum): 4.6 h on 32 vCPUs (Intel Xeon).", "HSE06 single point (42 atoms, 9 k-points): 22 s on 16 vCPUs (AMD EPYC).", "Together these used 183 vCPU-hours.", "These runs were for 5 cuts of its faces together."]}}